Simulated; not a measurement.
{"formula": "InCr2VO6", "space_group": "R3", "property": "electric field gradients and quadrupole couplings", "method": {"name": "r²SCAN+U (U = 1 eV on Cr and 1 eV on V)", "program": "dft", "known_error": "In our tests on 74 crystals, none a known magnet or with a U, 83 quadrupole couplings lay typically 10% from the measured ones, but small ones can be far off, and in four salts with nearly degenerate d orbitals Fe's Mössbauer splittings were mostly 1.6 to 3 times too large."}, "notes": ["The gradients are for atoms at rest. Vzz is the tensor's principal value of largest size. A coupling is the size of eQVzz/h, for the isotope's tabulated quadrupole moment Q (Stone, IAEA, INDC(NDS)-0833, 2021). A site's number counts its element's sites in the structure's order.", "Spin–orbit coupling is left out, which can move the gradients at and beside In. In our tests it moved some heavy elements' by next to nothing, and Bi's in Bi₂Se₃ by over half.", "The gradients are those of the magnetic state, whose order, uneven filling of the orbitals or slight distortion can give a site a gradient or an asymmetry that the structure's symmetry forbids. Where it makes a site's atoms differ, the largest is given. An NQR line leaves out the hyperfine field of that order, which would split it.", "The remaining notes are on the crystal's structure and ground state.", "In our tests on oxides, the gap in r²SCAN with a U missed measured ones by 0.5 eV on average, and was about as often too wide as too narrow.", "r²SCAN+U can choose the wrong magnetic order, or give one to a crystal that really has none."], "caution": "The crystal's structure or ground state is in some doubt; see the notes after the results.", "values": {"sites": {"In": {"Vzz_1e21_V_per_m2": 7.66, "asymmetry": 0.0, "Vzz_axis": "along c", "isotope": "115In", "quadrupole_coupling_size_MHz": 143, "highest_NQR_line_MHz": 23.8}, "Cr1": {"Vzz_1e21_V_per_m2": 0.43, "asymmetry": 0.0, "isotope": "53Cr", "quadrupole_coupling_size_MHz": 1.54, "highest_NQR_line_MHz": 0.772}, "Cr2": {"Vzz_1e21_V_per_m2": -0.35, "asymmetry": 0.0, "isotope": "53Cr", "quadrupole_coupling_size_MHz": 1.28, "highest_NQR_line_MHz": 0.639}, "V": {"Vzz_1e21_V_per_m2": 8.75, "asymmetry": 0.0, "isotope": "51V", "quadrupole_coupling_size_MHz": 11.0, "highest_NQR_line_MHz": 2.36}, "O1": {"Vzz_1e21_V_per_m2": -3.6, "asymmetry": 0.69, "isotope": "17O", "quadrupole_coupling_size_MHz": 2.23, "highest_NQR_line_MHz": 0.621}, "O2": {"Vzz_1e21_V_per_m2": -4.35, "asymmetry": 0.38, "isotope": "17O", "quadrupole_coupling_size_MHz": 2.7, "highest_NQR_line_MHz": 0.787}}}, "structure": {"cell": {"a": 5.143, "c": 13.78}, "sites": [["In", "3a", 0, 0, 0], ["Cr", "3a", 0, 0, 0.2084], ["Cr", "3a", 0, 0, 0.7143], ["V", "3a", 0, 0, 0.5104], ["O", "9b", 0.0306, 0.3488, 0.7843], ["O", "9b", 0.0584, 0.6983, 0.2796]], "relaxed_in": "r²SCAN+U (U = 1 eV on Cr and 1 eV on V)", "starting_structure": "a calculated one from the Alexandria database"}, "ground_state": {"method": "r²SCAN+U", "program": "dft", "energy_above_hull_meV_per_atom": 40, "magnetic_order": "antiferromagnetic"}, "notes_on_the_results": {"notes": ["By Löwdin's projections, In's p orbital along the axis of Vzz holds 0.40 electrons, and the two across it 0.42 each on average. These counts move charge from anions to cations, so they compare only between sites with like neighbours, and to about 0.03 electron. In our tests an imbalance of under 0.2 electron followed the gradient poorly.", "The remaining notes are on the crystal's structure and ground state.", "The electrons with a U may settle in several states, and this is the lowest that a search found in this cell."]}, "run_times": {"this_property": ["r²SCAN+U single point with electric field gradients (20 atoms, 196 k-points, spin-polarised): 21 s on 16 vCPUs (AMD EPYC).", "r²SCAN+U single point (20 atoms, 196 k-points, spin-polarised): 24 s on 16 vCPUs (AMD EPYC).", "Together these used 12 vCPU-minutes."]}}